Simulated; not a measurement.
{"title": "On chlorinated monoclinic HfO₂(-111), with 9.2 Cl per nm², one Hf atom takes 2 hfac in exchange for the surface's halide", "sort": "ligand exchange", "process": "A model of a step in thermal atomic layer etching. Materials and reagents are varied systematically, so this pair needn't be a known or workable etch.", "surface": "chlorinated monoclinic HfO₂(-111), with 9.2 Cl per nm². The reacting atom is one of the top Hf atoms, chosen for its bonds to Cl. As prepared it has 4 O and 3 Cl as neighbours, of which no Cl is terminal. But the starting surface here is a rebuilt form that a search found, 0.76 eV below the prepared one in r²SCAN+rVV10, in which the Hf atom has already come out onto the surface, 3.2 Å from its site, and has 5 Cl and 1 O as neighbours. Some O and Cl have also changed sites.", "notation": "Each energy is that of its equation's right side less the left, so it's negative where energy is released. What isn't in square brackets is a gas. hfac is hexafluoroacetylacetonate.", "series": [{"series": "On chlorides, heavier halides and chlorinated surfaces, a metal atom takes 2 hfac in exchange for the surface's halide", "what_changes": "the surface", "here": "chlorinated monoclinic HfO₂(-111), with 9.2 Cl per nm²"}, {"series": "On surfaces of HfO₂ that end in a halide, a metal atom takes 2 hfac in exchange for the surface's halide", "what_changes": "the face or the site", "here": "chlorinated monoclinic HfO₂(-111), with 9.2 Cl per nm²"}, {"series": "On chlorinated monoclinic HfO₂(-111), with 9.2 Cl per nm², one Hf atom takes 2 of an anionic ligand in exchange for the surface's halide", "what_changes": "the ligand", "here": "hfac"}, {"series": "On chlorinated monoclinic HfO₂(-111), with 9.2 Cl per nm², one Hf atom takes one hfac after another", "what_changes": "their number", "here": 2}], "method": {"slab": "The slab was cut from the bulk crystal, with 3 trilayers, of which the lowest is held. Some of the top layer's O were each exchanged for two Cl, at places that were sought with the learned potential PET-MAD and ranked in r²SCAN+rVV10. Its back has the same ending, which is held too. For this record DFT relaxed all but the 42 held atoms of the slab's 120 (Hf₃₆O₆₀Cl₂₄), in a periodic cell of 11.87 by 12.09 Å at 114° (1.31 nm²) that is 30 Å high.", "dft": "Plane-wave PAW DFT in our DFT code, with a cutoff of 570 eV (around which the plane waves fade out), the Γ point alone, Gaussian smearing of 0.02 eV and a dipole correction. Each gas is one molecule in a box, at the same cutoff. Structures were converged on r²SCAN+rVV10's own forces, to 0.03 eV/Å unless a doubt says otherwise, by our optimiser, in which a learned potential only chooses the next point. Each energy is then a single point with a search for lower electronic states, magnetic ones included. The values in HSE06-D3(BJ), rev-vdW-DF2, RPBE and ωB97M-V are such single points on r²SCAN+rVV10's structures, and not those methods' own minima or saddles. RPBE has no dispersion term, so can put a state that dispersion binds, as it does a large adsorbed molecule, far too high.", "search": "Each changed surface was searched with the potential PET-MAD-S 1.6, learned from r²SCAN without spin, with D3(BJ) added, in 288 to 528 relaxations from random starts, short hot dynamics, ligands placed anew and hops of anions. Only forms in which every ligand is whole and bonded to the reacting atom, and no other metal atom has moved by over 1.6 Å, were counted. Those counts include a deeper search, from new starts and with more moves of anions, for the starting surface, the surface with 1 hfac on its Hf atom and 1 Cl fewer, the surface with 2 hfac on its Hf atom and 2 Cl fewer and the surface without its Hf atom and 4 Cl. The prepared surface stays the start unless DFT puts another form over 0.1 eV lower. The vacancy was also searched without the limit on moves, which gained 0.1 eV at most. More starts were then made from these states' forms and their relatives' (with other ligands, or more or fewer, on this slab or a like one), and most were first relaxed and ranked with a second learned potential. Such a start led DFT to the given form of [the starting surface], [the surface with 1 hfac on its Hf atom and 1 Cl fewer] and [the surface with 2 hfac on its Hf atom and 2 Cl fewer]. This record's counts and times leave out that ranking, and the starts that weren't kept. Molecules' shapes and spins were searched with the learned potential OrbMol-v2. DFT relaxed the lowest one or few of each, and its own lowest is given. A lower form may exist."}, "known_errors": ["This sort missed our check against the temperatures at which chlorosilanes and TiCl₄ begin to etch fluoride powders, which tests only an order. Over 17 cases, the energy of an atom's whole removal from one flat face in r²SCAN+rVV10 put 28 of 38 like pairs (74%) in the measured order, where the mark was 75% and chance gives 50%. Those cases rest on seven slabs, and no other ligand or sort of surface was tested.", "A search with twice the effort and another seed led DFT to a form of one of the changed surfaces over 0.1 eV lower in 11 of 46 repeated cases (by up to 1.33 eV). Those repeats were made without any deeper search. On halides, slabs with 1.5 to 2.1 times the atoms changed 12 cases' energies by 0.076 eV on average (2.1% of their mean size), and by at most 0.22. VASP, on the same structures and where it found the same total moments, changed 26 cases' energies by 0.035 eV on average (1.3% of their mean size), and by at most 0.18. A finer k-mesh changed 24 cases' energies by 0.007 eV on average (0.2% of their mean size), and by at most 0.08.", "With two or more ligands on the atom, one search alone can miss a far lower form. ", "Molecules and crystals passed our check of the changes between like cases, against measured or tabulated enthalpies, which include the vibrations that these energies lack. r²SCAN+rVV10's mean errors, with their shares of the enthalpies' mean size, were 0.17 eV (5%) for 19 sublimations of halides, 0.10 eV (9%) for 13 gaseous dimers and adducts, 0.31 eV (33%) for 9 gas reactions that each exchange two to four F for Cl (half of it from InF₃ alone) and 0.33 eV (35%) for 4 reactions that form gaseous acetylacetonates. In the first two groups its values mostly lie above the enthalpies. On r²SCAN+rVV10's structures the four shares were 4, 8, 50 and 52% in HSE06-D3(BJ); 11, 10, 39 and 46% in rev-vdW-DF2; 43, 42, 41 and 53% in RPBE; 4, 5, 35 and 24% in ωB97M-V.", "Energies are electronic ones, extrapolated to no smearing, with no zero-point, thermal or entropy terms and no spin–orbit coupling. They hold for this slab and coverage, and the slab's size wasn't varied for this case.", "These are differences between minima. No barrier was calculated, nor any decomposition of the ligands, and each gas is the one written molecule, though some would condense or form larger ones."], "doubts": ["Its Cl are crowded, as close as about 3 Å, so taking one off also releases strain."], "values": [{"quantity": "energy to take up the last ligand from its acid", "definition": "[the surface with 1 hfac on its Hf atom and 1 Cl fewer] + Hhfac → [the surface with 2 hfac on its Hf atom and 2 Cl fewer] + HCl", "eV": {"r²SCAN+rVV10": -0.29, "HSE06-D3(BJ)": -0.1, "rev-vdW-DF2": -0.15, "RPBE": 0.76, "ωB97M-V": -0.36}, "agreement": "The 4 methods with dispersion agree on the sign, and span 0.26 eV, or 90% of r²SCAN+rVV10's value. RPBE, without dispersion, has the opposite sign to r²SCAN+rVV10."}, {"quantity": "energy for the atom to leave with its ligands", "definition": "[the surface with 2 hfac on its Hf atom and 2 Cl fewer] → [the surface without its Hf atom and 4 Cl] + HfCl₂(hfac)₂", "eV": {"r²SCAN+rVV10": 2.02, "HSE06-D3(BJ)": 2.13, "rev-vdW-DF2": 1.5, "RPBE": -1.17, "ωB97M-V": 2.33}, "agreement": "The 4 methods with dispersion agree on the sign, and span 0.83 eV, or 41% of r²SCAN+rVV10's value. RPBE, without dispersion, has the opposite sign to r²SCAN+rVV10."}, {"quantity": "energy for the atom to leave as its plain halide", "definition": "[the starting surface] → [the surface without its Hf atom and 4 Cl] + HfCl₄", "eV": {"r²SCAN+rVV10": 2.27, "HSE06-D3(BJ)": 2.53, "rev-vdW-DF2": 1.85, "RPBE": 0.02, "ωB97M-V": 2.51}, "agreement": "The 4 methods with dispersion agree on the sign, and span 0.68 eV, or 30% of r²SCAN+rVV10's value."}, {"quantity": "energy of the whole removal from this site", "definition": "[the starting surface] + 2 Hhfac → [the surface without its Hf atom and 4 Cl] + HfCl₂(hfac)₂ + 2 HCl", "eV": {"r²SCAN+rVV10": 1.42, "HSE06-D3(BJ)": 1.87, "rev-vdW-DF2": 1.17, "RPBE": 0.0, "ωB97M-V": 1.55}, "agreement": "The 4 methods with dispersion agree on the sign, and span 0.70 eV, or 49% of r²SCAN+rVV10's value."}], "notes": ["Around the vacancy, 1 of the surface's own O has changed site. That state's energy includes this, on which the methods can differ much."], "states": {"about": "All of these are r²SCAN+rVV10's, unless a key names another method. An atom's number is its place in the cell, and a bonded neighbour is any atom within about 1.3 times the sum of the covalent radii. A slab's gap and edges are those of the whole thin slab at its k-points, surface states and underside included, so they aren't the material's own. Where a molecule has no bound empty level, its LUMO is a state of its box. The dipole is the whole cell's, and is positive where its positive end is on top. Numbers differ from state to state. Positions are those of the reacting atom, its ligands and their bonded neighbours, or of the atoms around a vacancy, with the vacuum along +z.", "each": [{"state": "the starting surface", "formula": "Hf₃₆O₆₀Cl₂₄", "other_starts_relaxed_by_dft_lie_higher_by_eV": [0.72, 0.72, 0.75, 0.76], "bonded_neighbours_Å": {"Hf107": "O104 2.06, Cl109 2.29, Cl110 2.34, Cl120 2.50, Cl114 2.52, Cl116 2.86"}, "bonds_that_tie_it_to_the_surface_Å": {"Hf107": [2.06, 2.5, 2.52, 2.86]}, "bader_charges_e": {"Hf107": 2.5}, "gap_eV": {"r²SCAN+rVV10": 3.55, "HSE06-D3(BJ)": 4.51}, "band_edges_from_the_vacuum_eV": {"r²SCAN+rVV10": {"highest_filled": -7.9, "lowest_empty": -4.36}, "HSE06-D3(BJ)": {"highest_filled": -8.5, "lowest_empty": -4.0}}, "dipole_e_Å": -0.1, "positions_Å": "O104 6.71 9.08 15.71; Hf107 6.29 8.54 17.65; Cl109 7.94 8.76 19.23; Cl110 4.61 7.65 19.00; Cl114 7.03 6.25 16.92; Cl116 3.93 8.69 16.04; Cl120 5.54 10.93 17.63"}, {"state": "the surface with 1 hfac on its Hf atom and 1 Cl fewer", "formula": "Hf₃₆C₅HO₆₂Cl₂₃F₆", "other_starts_relaxed_by_dft_lie_higher_by_eV": [0.24, 0.24, 0.24, 1.39, 1.46, 1.79, 1.87], "bonded_neighbours_Å": {"Hf107": "O104 2.05, O120 2.09, O132 2.13, Cl109 2.33, Cl119 2.56, Cl113 2.81, Cl114 2.84"}, "bonds_that_tie_it_to_the_surface_Å": {"Hf107": [2.05, 2.56, 2.81, 2.84]}, "ligands'_bonds_to_metal_atoms_Å": ["hfac: O120–Hf107 2.09, O132–Hf107 2.13"], "rise_from_its_starting_place_Å": 0.18, "bader_charges_e": {"Hf107": 2.62, "O120": -1.22, "O132": -1.22, "sum over the ligands": -0.69}, "gap_eV": {"r²SCAN+rVV10": 2.91, "HSE06-D3(BJ)": 3.83}, "dipole_e_Å": 0.28}, {"state": "the surface with 2 hfac on its Hf atom and 2 Cl fewer", "formula": "Hf₃₆C₁₀H₂O₆₄Cl₂₂F₁₂", "other_starts_relaxed_by_dft_lie_higher_by_eV": [0.11, 0.13, 0.29, 2.21, 2.47, 2.48, 2.48], "bonded_neighbours_Å": {"Hf107": "O133 2.03, O104 2.09, O131 2.09, O119 2.21, O145 2.27, Cl112 2.59, Cl118 2.61"}, "bonds_that_tie_it_to_the_surface_Å": {"Hf107": [2.09, 2.59, 2.61]}, "ligands'_bonds_to_metal_atoms_Å": ["hfac: O119–Hf107 2.21, O131–Hf107 2.09", "hfac: O133–Hf107 2.03, O145–Hf107 2.27"], "rise_from_its_starting_place_Å": 0.27, "bader_charges_e": {"Hf107": 2.72, "O119": -1.21, "O131": -1.22, "O133": -1.22, "O145": -1.2, "sum over the ligands": -1.39}, "gap_eV": {"r²SCAN+rVV10": 2.76, "HSE06-D3(BJ)": 3.71}, "band_edges_from_the_vacuum_eV": {"r²SCAN+rVV10": {"highest_filled": -7.11, "lowest_empty": -4.35}, "HSE06-D3(BJ)": {"highest_filled": -7.71, "lowest_empty": -4.01}}, "dipole_e_Å": 0.53, "positions_Å": "O104 6.84 9.05 15.93; Hf107 6.50 8.52 17.92; Cl112 7.00 6.21 16.86; Cl118 5.53 10.92 17.60; O119 6.14 9.43 19.90; C120 5.17 9.39 20.69; C121 5.40 10.20 21.98; F122 6.47 9.71 22.63; F123 5.64 11.48 21.67; F124 4.35 10.16 22.80; C125 3.98 8.68 20.52; C126 3.80 7.91 19.40; C127 2.53 7.07 19.24; F128 1.57 7.44 20.09; F129 2.06 7.18 17.99; F130 2.81 5.78 19.47; O131 4.61 7.77 18.43; H132 3.21 8.73 21.28; O133 8.34 8.87 18.67; C134 9.01 8.61 19.73; C135 10.11 9.63 20.06; F136 10.74 9.31 21.20; F137 9.53 10.83 20.23; F138 11.02 9.73 19.10; C139 8.77 7.55 20.57; C140 7.65 6.74 20.35; C141 7.39 5.54 21.28; F142 6.25 5.74 21.96; F143 8.37 5.35 22.16; F144 7.25 4.43 20.56; O145 6.77 6.91 19.49; H146 9.43 7.37 21.41"}, {"state": "Hhfac", "formula": "C₅H₂O₂F₆", "bonded_neighbours_Å": {"H1": "O14 1.01"}, "bader_charges_e": {"H1": 0.65, "O14": -1.16}}, {"state": "HCl", "formula": "HCl", "bonded_neighbours_Å": {"H1": "Cl2 1.28"}, "bader_charges_e": {"H1": 0.29, "Cl2": -0.29}}, {"state": "the surface without its Hf atom and 4 Cl", "formula": "Hf₃₅O₆₀Cl₂₀", "other_starts_relaxed_by_dft_lie_higher_by_eV": [0.0, 0.34, 0.34, 0.5], "bonded_neighbours_Å": {"Cl115": "Hf94 2.48, Hf101 2.60", "O104": "Hf88 1.93, Hf101 1.98", "Hf101": "O104 1.98, O98 1.98, O77 2.00, O93 2.15, O87 2.29, Cl115 2.60", "Hf94": "O99 2.06, O85 2.11, O82 2.12, O93 2.16, O73 2.22, Cl115 2.48, Cl111 2.68", "Cl108": "Hf59 2.53, Hf89 2.55", "Cl109": "Hf95 2.54, Hf100 2.62", "Hf89": "O105 2.04, O80 2.05, O85 2.20, O83 2.25, O71 2.34, Cl114 2.38, Cl108 2.55", "Hf88": "O104 1.93, O84 2.08, O92 2.14, O79 2.20, O72 2.24, O87 2.26, Cl113 2.69"}, "gap_eV": {"r²SCAN+rVV10": 3.48, "HSE06-D3(BJ)": 4.45}, "dipole_e_Å": 0.34, "positions_Å": "Hf88 2.24 9.04 14.48; Hf89 7.80 5.41 14.71; Hf94 8.46 9.37 14.71; Hf101 5.12 10.62 14.81; O104 3.85 9.27 15.52; Cl108 5.81 6.82 13.96; Cl109 3.71 5.14 16.27; Cl115 6.57 9.03 16.29"}, {"state": "HfCl₂(hfac)₂", "formula": "HfC₁₀H₂O₄Cl₂F₁₂", "bonded_neighbours_Å": {"Hf1": "O4 2.08, O18 2.08, O30 2.18, O16 2.19, Cl3 2.34, Cl2 2.34"}, "bader_charges_e": {"Hf1": 2.65, "Cl2": -0.63, "Cl3": -0.63, "O4": -1.22, "O16": -1.22, "O18": -1.22, "O30": -1.22}, "homo_lumo_gap_eV": {"r²SCAN+rVV10": 3.15, "HSE06-D3(BJ)": 4.0}, "positions_Å": "Hf1 9.99 11.04 9.86; Cl2 8.78 12.61 11.10; Cl3 11.19 12.33 8.33; O4 8.50 10.45 8.54; C5 7.72 9.46 8.45; C6 6.91 9.43 7.15; F7 6.17 10.53 7.05; F8 7.74 9.39 6.10; F9 6.10 8.37 7.08; C10 7.56 8.45 9.39; C11 8.24 8.52 10.61; C12 8.05 7.40 11.64; F13 9.22 6.77 11.82; F14 7.14 6.49 11.26; F15 7.66 7.91 12.81; O16 9.04 9.41 10.97; H17 6.88 7.64 9.19; O18 11.49 10.75 11.28; C19 12.27 9.80 11.58; C20 13.07 10.05 12.86; F21 13.81 11.15 12.73; F22 13.89 9.03 13.15; F23 12.24 10.22 13.89; C24 12.43 8.62 10.87; C25 11.76 8.43 9.67; C26 11.95 7.12 8.89; F27 12.86 6.32 9.45; F28 12.34 7.38 7.64; F29 10.78 6.46 8.84; O30 10.95 9.22 9.12; H31 13.12 7.87 11.23"}, {"state": "HfCl₄", "formula": "HfCl₄", "bonded_neighbours_Å": {"Hf1": "Cl5 2.30, Cl4 2.30, Cl2 2.30, Cl3 2.30"}, "bader_charges_e": {"Hf1": 2.39, "Cl5": -0.6}}]}, "run_times": ["r²SCAN+rVV10 relaxation in our DFT code, with the learned potential PET-MAD choosing the steps, 33 runs (115 to 146 atoms): 49 to 409 s each on 16 vCPUs (AMD EPYC, AMD EPYC 9755, Intel Xeon, Intel Xeon 6975P-C, Intel Xeon Platinum 8375C).", "r²SCAN+rVV10 single point in our DFT code, with a search for lower electronic states, 33 runs (115 to 146 atoms): 109 to 1,447 s each on 16 vCPUs (AMD EPYC, AMD EPYC 9755, Intel Xeon).", "search for low forms with the learned potential PET-MAD and D3(BJ), 6 runs (115 to 146 atoms): 2,349 to 6,011 s each on 16 vCPUs (AMD EPYC, Intel Xeon).", "search for low forms with the learned potential PET-MAD and D3(BJ), 3 runs (115 to 120 atoms): 1,703 to 2,134 s each on 32 vCPUs (AMD EPYC, Intel Xeon).", "rev-vdW-DF2 single point in our DFT code, with a search for lower electronic states, 5 runs (115 to 146 atoms): 59 to 177 s each on 16 vCPUs (AMD EPYC, AMD EPYC 9755).", "RPBE single point in our DFT code, with a search for lower electronic states, 5 runs (115 to 146 atoms): 42 to 192 s each on 16 vCPUs (AMD EPYC, AMD EPYC 9755).", "HSE06-D3(BJ) single point in our DFT code, with a search for lower electronic states, 3 runs (120 to 146 atoms): 22 to 28 s each on one H100.", "ωB97M-V single point in our DFT code, with a search for lower electronic states, 3 runs (120 to 146 atoms): 75 to 78 s each on one H100.", "search for a molecule's low forms with the learned potential OrbMol-v2, 4 runs (2 to 31 atoms): 9 to 345 s each on 8 vCPUs (AMD EPYC, Intel Xeon).", "r²SCAN+rVV10 relaxation of a molecule in our DFT code, with the learned potential OrbMol-v2 choosing the steps, 4 runs (2 to 31 atoms): 13 to 93 s each on 16 vCPUs (AMD EPYC).", "r²SCAN+rVV10 single point of a molecule in our DFT code, with a search for lower electronic states, 2 runs (15 to 31 atoms): 29 to 149 s each on 16 vCPUs (AMD EPYC, Intel Xeon).", "rev-vdW-DF2 single point of a molecule in our DFT code, with a search for lower electronic states, 2 runs (15 to 31 atoms): 20 to 70 s each on 16 vCPUs (AMD EPYC).", "RPBE single point of a molecule in our DFT code, with a search for lower electronic states, 2 runs (15 to 31 atoms): 13 to 65 s each on 16 vCPUs (AMD EPYC).", "HSE06-D3(BJ) single point of a molecule in our DFT code, with a search for lower electronic states (15 atoms): 19 s on one H200.", "ωB97M-V single point of a molecule in our DFT code, with a search for lower electronic states, 2 runs (5 to 15 atoms): 16 to 22 s each on one H200.", "r²SCAN+rVV10 single point of a molecule in our DFT code, with a search for lower electronic states, 2 runs (2 to 5 atoms): 37 to 41 s each on 8 vCPUs (AMD EPYC).", "rev-vdW-DF2 single point of a molecule in our DFT code, with a search for lower electronic states, 2 runs (2 to 5 atoms): 21 to 23 s each on 8 vCPUs (AMD EPYC).", "RPBE single point of a molecule in our DFT code, with a search for lower electronic states, 2 runs (2 to 5 atoms): 9 to 12 s each on 8 vCPUs (AMD EPYC).", "HSE06-D3(BJ) single point of a molecule in our DFT code, with a search for lower electronic states (2 atoms): 17 s on 8 vCPUs (AMD EPYC).", "ωB97M-V single point of a molecule in our DFT code, with a search for lower electronic states (2 atoms): 60 s on 8 vCPUs (AMD EPYC).", "HSE06-D3(BJ) single point in our DFT code, with a search for lower electronic states (115 atoms): 23 s on one H200.", "ωB97M-V single point in our DFT code, with a search for lower electronic states (115 atoms): 60 s on one H200.", "HSE06-D3(BJ) single point of a molecule in our DFT code, with a search for lower electronic states, 2 runs (5 to 31 atoms): 12 to 21 s each on one H100.", "ωB97M-V single point of a molecule in our DFT code, with a search for lower electronic states (31 atoms): 33 s on one H100.", "HSE06-D3(BJ) single point in our DFT code, with a search for lower electronic states (115 atoms): 547 s on 16 vCPUs (AMD EPYC).", "ωB97M-V single point in our DFT code, with a search for lower electronic states (115 atoms): 2,744 s on 16 vCPUs (AMD EPYC)."]}